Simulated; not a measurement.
{"formula": "LiEuUF8", "space_group": "I-4", "property": "Mössbauer parameters", "of": {"nucleus": "151Eu"}, "method": {"name": "r²SCAN", "program": "dft", "known_error": "In our tests its isomer shifts missed 26 measured ones by 1.3 mm/s on average, of a range of 14."}, "notes": ["The parameters are for atoms at rest. Velocities are for the γ ray of 21.54 keV. They are calculated without the U, on the structure and in the magnetic order that r²SCAN+U gave. The coupling is eQVzz, for the ground level's tabulated quadrupole moment Q of +903 mb (Stone, IAEA, INDC(NDS)-0833, 2021).", "The isomer shift is against EuF₃, from the density at the nucleus by a straight line that is fitted to the measured shifts of 26 sites. It spreads the shifts of Eu(II) about half as widely again as they are measured. For Eu(III) it has held only in oxides and a fluoride. Beside Cl and Br, r²SCAN left that ion partly divalent, and its shift 4 mm/s too low. We haven't compared this nucleus's calculated couplings with measured ones.", "Spin–orbit coupling is left out, which can move the gradients at and beside Eu and U. In our tests it moved some heavy elements' by next to nothing, and Bi's in Bi₂Se₃ by over half.", "The gradients are those of the magnetic state, whose order, uneven filling of the orbitals or slight distortion can give a site a gradient or an asymmetry that the structure's symmetry forbids.", "In a metal, Eu that is really trivalent or of intermediate valence can come out too nearly divalent, with a shift that is several mm/s too low.", "The remaining notes are on the crystal's structure and ground state.", "r²SCAN can make the volume of a compound of divalent Eu 5% too small. It also binds trivalent Eu too weakly, by about 0.6 eV for each Eu atom beyond its usual error, in our test against measurement.", "The ground state's moments on uranium are the spins alone, without the orbital moments that spin–orbit coupling brings. The real moments on uranium, and their order, may be quite different, or they may vanish.", "r²SCAN+U can choose the wrong magnetic order, or give one to a crystal that really has none."], "caution": "The crystal's structure or ground state is in some doubt; see the notes after the results.", "structure": {"cell": {"a": 5.308, "c": 11.126}, "sites": [["Li", "2a", 0, 0, 0], ["Eu", "2c", 0, 0.5, 0.25], ["U", "2b", 0, 0, 0.5], ["F", "8g", 0.17, 0.2025, 0.6582], ["F", "8g", 0.1669, 0.7234, 0.0749]], "relaxed_in": "r²SCAN+U (U = 1 eV on uranium)", "starting_structure": "a calculated one, made by putting other elements into a structure from the Materials Project or the Crystallography Open Database and relaxing it with the learned potential PET-OMat"}, "values": {"sites": {"Eu": {"isomer_shift_mm_per_s": -3.1, "quadrupole_coupling_mm_per_s": null}}}, "ground_state": {"method": "r²SCAN+U", "program": "dft", "energy_above_hull_meV_per_atom": 46, "magnetic_order": "ferromagnetic", "kind_of_order_is_decided_in_this_method": false}, "notes_on_the_results": {"notes": ["At Eu the calculation gives a quadrupole coupling eQVzz of −4.54 mm/s, from Vzz = −3.61 along c and η = 0.34, with Vzz in 10²¹ V/m².", "No quadrupole coupling is given as a value, since the f shell isn't half full, and this calculation can't be relied on for which of its orbitals are filled.", "No hyperfine field is given, since in our tests at Eu and Gd its contact part was 3 to 8 times the whole measured field.", "The remaining notes are on the crystal's structure and ground state.", "Its Eu has a moment of about 6 μB, which marks it as trivalent, or nearly so. The real trivalent ion has no moment in its ground state, since its orbital moment, which is left out here, cancels its spin. r²SCAN+U also puts its one empty majority-spin 4f level at or just above the Fermi level, which closes any real gap or makes it far too narrow.", "The magnetic order is undecided, since the lowest states are too close to rank with confidence.", "An order of the f orbitals strains the crystal by up to 0.9% and shifts atoms by up to 0.04 Å, which is averaged out in the structure that is given.", "The electrons with a U may settle in several states, and this is the lowest that a search found in this cell.", "The ground state's Fermi level lies less than 0.1 eV above a gap of about 0.4 eV, with 1 electron between them for every 11 atoms, and less than 0.1 eV below a gap of about 1.4 eV, with 1 hole between them for every 11 atoms. r²SCAN puts europium's filled 4f states too high, which often closes a gap, and then makes its magnetic order unreliable. In that functional the crystal's electrons nearly fill whole bands, so the real one may well be a semiconductor."]}, "run_times": {"this_property": ["r²SCAN single point (11 atoms, 72 k-points, spin-polarised): 12 min on 4 vCPUs (Intel Xeon).", "r²SCAN single point (11 atoms, 640 k-points, spin-polarised): 5.3 min on 16 vCPUs (Intel Xeon).", "r²SCAN single point with electric field gradients, with its SCF unconverged (11 atoms, 1,400 k-points, spin-polarised): 14 min on 16 vCPUs (Intel Xeon).", "r²SCAN single point with electric field gradients, 2 runs (11 atoms, spin-polarised): 6.0 min (640 k-points) and 6.3 min (1,400 k-points) on 16 vCPUs (Intel Xeon).", "Together these used 9.4 vCPU-hours."]}}